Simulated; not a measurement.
{"material": "amorphous SiO₂/largely crystalline HfO₂ with an oxide layer of 75% Sr and 25% Sc", "family": "dipole layers between amorphous silica and largely crystalline hafnia", "design": {"dopant": "Sc", "codopant": "Sr", "share": 75}, "added_cations_1e14_per_cm2": {"Sc": 1.81, "Sr": 5.44}, "method": "Learned potentials made this structure. NEP89 quenched the two films, and PET-MAD relaxed them, and then, with every mass set to 25 u, melted the middle of the stack at 5000 K, held it at 3200 K for 4.5 ps, cooled it to 1400 K in 9 ps and then to 100 K, and relaxed it. r²SCAN at 500 eV (PAW, Γ point, dipole correction) then relaxed it for up to 12 steps, towards 0.12 eV/Å. Atoms tagged 0 stayed where the potentials put them, and those tagged 2 moved as one body. The undoped stacks' and crystalline oxides' values were calculated beforehand in the DFT code, with the same PAW files. A threshold shift is the vacuum step of a blank, which is the same stack with a layer of HfO₂, less this stack's.", "check_against_measurements": "This method missed its check: for six elements, differences between mean shifts were 0.32 V off, where 0.25 was allowed and predicting no change gives 0.44. That supports a large change's direction, and not its size. The other quantities are unchecked. Measured with Sc alone, in other stacks: −0.05 V for a whole film of its oxide, with fixed charge taken out (Adachi et al., ECS Transactions 11(4), 157, 2007). Measured with Sr alone, in other stacks: the most negative of five caps of unknown dose (Kirsch et al., Applied Physics Letters, 2008), whose shifts were 0.25 to 0.6 V in size (Sivasubramani et al., VLSI Symposium 2007).", "limits": "There is no silicon channel, gate metal or fixed charge, and the layer was put at the interface by hand. The potentials have no explicit long-range electrostatics. PET-MAD's energies favour large dipoles more than r²SCAN's do, so it probably exaggerates differences between layers. The slab's free faces can set its gap. The melt's height is fixed by an assumed volume for each oxide, which the added thickness mostly repeats.", "note": "This is one small glass. Its step scatters from glass to glass by 0.6 to 1.2 V, depending on the layer, so only the mean of many is a prediction. A state's shares are as the DFT code divides it among the atoms, and another division would give other shares.", "zero_of_the_shifts": "The blank only adds HfO₂ to HfO₂, which should shift nothing, yet its vacuum step lies 0.26 ± 0.05 V from that of the stack with no layer, for an unknown cause. So the zero of these shifts is unsure by about that much, and those from the blank were mostly more negative than the measured ones.", "threshold_shift_of_all_cells_V": {"mean": -0.955, "standard_error": 0.077, "cells": 127, "mean_from_the_stack_with_no_layer": -0.691}, "r2SCAN": {"vacuum_step_hafnia_less_silica_eV": -0.919, "slab_gap_eV": 3.754, "highest_filled_state_shares": {"O": 0.92, "Si": 0.01, "Hf": 0.0, "Sr": 0.07, "Sc": 0.0}, "lowest_empty_state_shares": {"O": 0.52, "Si": 0.04, "Hf": 0.11, "Sr": 0.33, "Sc": 0.01}, "threshold_shift_V": -0.357, "largest_force_left_eV_per_angstrom": 0.06, "dopants": {"Sc": {"effective_coordination_number": 4.89, "oxygen_bond_angstrom": 2.058, "share_of_its_oxygens_on_Si": 0.3, "share_of_its_oxygens_on_Hf": 0.7}, "Sr": {"effective_coordination_number": 4.59, "oxygen_bond_angstrom": 2.492, "share_of_its_oxygens_on_Si": 0.54, "share_of_its_oxygens_on_Hf": 0.58}}, "Si_O_Si_bridges": 42, "oxygens_on_one_Si": 12, "O_O_bonds": 0}, "structure_from_the_learned_potentials": {"cell_angstrom": [10.5, 10.5, 29.0], "elements": "O O O O O O Si O Si Si Si O O O O O Si Si Si O O O O O O Si Si Si O O O Si O O O O Si O O O O Si O O O O Si Si O O Si Si O O Si O O O O O Si Si Si Si O O O Si O O O Si O O Hf O O Hf Hf Hf O O O Hf O O O O Hf O O O Hf O O Hf O O O O Hf O Hf O O Hf O O O O O O Hf Hf Hf O Hf Hf O O O Hf Hf O Hf O O O Hf O Hf O O O O O O O O Hf Hf O O Hf Sr Sr O O O O Sr Sr O Sc Sr O O Sc O Sr O", "tags": "01000110010010111010110110011101111010000110111101110000110000011010101022221112112112212212212122211122122221112211111112221112121121212122221111111111111111111", "positions_angstrom": [[2.609, 7.785, 8.204], [6.621, 5.531, 11.593], [5.663, 5.964, 8.421], [4.306, 8.141, 6.256], [8.296, 1.01, 6.092], [7.641, 8.178, 11.839], [7.851, 9.74, 11.334], [8.242, 5.737, 7.416], [5.286, 4.387, 8.355], [9.99, 5.646, 13.055], [10.488, 8.053, 6.37], [6.395, 3.799, 7.345], [4.369, 0.561, 12.675], [2.153, 3.563, 5.636], [5.37, 3.872, 9.863], [1.176, 9.688, 9.522], [2.537, 3.739, 10.776], [8.825, 5.439, 5.93], [1.288, 8.108, 9.062], [3.838, 4.085, 7.693], [4.771, 1.17, 10.182], [5.748, 2.887, 12.105], [0.274, 1.742, 5.926], [9.199, 6.106, 11.723], [4.707, 8.427, 14.37], [6.728, 1.001, 6.423], [0.624, 3.317, 6.17], [3.406, 7.497, 14.139], [7.825, 6.915, 9.644], [9.343, 10.031, 10.587], [6.477, 1.127, 8.051], [5.71, 0.27, 9.211], [3.148, 2.672, 11.836], [6.78, 10.017, 10.155], [7.87, 0.202, 12.592], [6.797, 8.0, 7.44], [0.933, 3.061, 9.211], [1.538, 8.068, 5.852], [9.853, 0.628, 8.12], [2.889, 5.972, 6.181], [6.051, 10.086, 5.999], [2.14, 6.446, 11.637], [0.333, 1.693, 9.973], [4.785, 4.361, 5.276], [1.958, 8.069, 14.663], [2.552, 2.91, 9.358], [4.594, 1.811, 11.695], [10.382, 0.176, 9.545], [9.567, 6.902, 5.632], [0.862, 3.99, 10.594], [6.735, 10.346, 17.253], [7.771, 6.649, 11.233], [9.976, 4.324, 5.6], [4.895, 9.647, 8.32], [7.15, 6.618, 8.233], [6.222, 2.207, 5.439], [1.078, 5.858, 12.689], [1.387, 7.295, 10.46], [7.487, 4.775, 5.167], [0.604, 3.731, 7.724], [3.409, 4.463, 6.159], [5.507, 8.925, 7.002], [6.265, 3.812, 5.725], [6.524, 3.928, 11.063], [3.132, 7.43, 12.479], [0.049, 7.833, 8.022], [9.679, 4.165, 13.552], [2.859, 7.511, 6.62], [9.596, 6.707, 14.259], [9.984, 9.557, 6.021], [3.758, 6.112, 14.913], [9.77, 0.587, 6.513], [8.897, 3.632, 21.819], [1.904, 8.883, 21.826], [7.148, 10.297, 22.305], [3.648, 1.237, 23.833], [10.415, 4.838, 20.217], [1.903, 9.542, 16.518], [1.881, 3.797, 19.743], [5.399, 2.384, 23.407], [0.385, 2.377, 19.453], [6.632, 4.349, 15.896], [3.653, 8.928, 23.784], [8.866, 9.226, 19.564], [6.792, 10.328, 15.635], [1.901, 6.161, 22.017], [7.15, 6.488, 23.829], [1.965, 5.464, 18.584], [7.149, 5.047, 22.303], [1.9, 3.633, 21.822], [5.379, 3.542, 18.725], [5.402, 3.63, 21.82], [3.649, 10.296, 22.308], [7.596, 7.579, 19.28], [8.899, 8.881, 21.823], [5.369, 3.084, 16.635], [0.151, 6.487, 23.831], [5.398, 0.91, 22.019], [7.15, 1.238, 23.829], [1.43, 0.872, 17.174], [0.2, 7.024, 15.901], [4.8, 5.924, 17.574], [8.898, 2.384, 23.404], [3.651, 3.679, 23.778], [3.64, 4.79, 20.31], [1.902, 7.632, 23.409], [1.9, 0.911, 22.018], [0.149, 1.239, 23.831], [3.651, 6.486, 23.829], [5.756, 9.103, 17.7], [4.901, 1.938, 15.144], [2.244, 9.344, 18.594], [0.15, 10.298, 22.307], [3.65, 5.047, 22.303], [8.938, 6.05, 19.082], [8.245, 10.173, 17.857], [5.365, 1.82, 19.772], [2.882, 5.491, 16.682], [3.1, 2.217, 19.511], [7.214, 5.158, 20.157], [4.052, 7.361, 19.727], [5.4, 7.633, 23.405], [1.9, 2.384, 23.407], [0.149, 8.929, 23.782], [5.282, 5.428, 19.424], [0.023, 9.022, 16.155], [7.065, 9.989, 20.241], [8.9, 0.908, 22.016], [1.95, 7.493, 19.239], [5.398, 8.881, 21.82], [5.391, 8.871, 19.668], [4.258, 10.445, 20.047], [5.4, 6.159, 22.014], [0.002, 10.284, 20.152], [7.147, 8.93, 23.779], [1.06, 5.173, 15.851], [7.15, 3.681, 23.781], [9.19, 6.448, 17.087], [0.147, 3.68, 23.778], [0.149, 5.048, 22.304], [8.9, 7.633, 23.408], [8.9, 6.16, 22.017], [1.989, 7.43, 17.15], [9.008, 3.017, 19.854], [2.171, 2.192, 15.135], [9.069, 10.162, 14.643], [8.753, 4.106, 18.283], [10.368, 7.574, 19.412], [3.42, 3.612, 16.676], [7.94, 3.391, 10.675], [6.1, 6.808, 15.8], [2.061, 10.024, 12.798], [0.425, 0.918, 13.705], [1.643, 0.739, 19.152], [9.446, 2.272, 12.1], [5.948, 1.23, 17.794], [3.05, 10.43, 15.145], [4.983, 0.061, 14.551], [3.059, 5.247, 11.019], [8.996, 4.227, 15.906], [7.282, 2.1, 20.094]]}, "structure_after_r2SCAN": {"cell_angstrom": [10.5, 10.5, 29.0], "elements": "O O O O O O Si O Si Si Si O O O O O Si Si Si O O O O O O Si Si Si O O O Si O O O O Si O O O O Si O O O O Si Si O O Si Si O O Si O O O O O Si Si Si Si O O O Si O O O Si O O Hf O O Hf Hf Hf O O O Hf O O O O Hf O O O Hf O O Hf O O O O Hf O Hf O O Hf O O O O O O Hf Hf Hf O Hf Hf O O O Hf Hf O Hf O O O Hf O Hf O O O O O O O O Hf Hf O O Hf Sr Sr O O O O Sr Sr O Sc Sr O O Sc O Sr O", "tags": "01000110010010111010110110011101111010000110111101110000110000011010101022221112112112212212212122211122122221112211111112221112121121212122221111111111111111111", "positions_angstrom": [[2.609, 7.785, 8.204], [6.645, 5.576, 11.587], [5.663, 5.964, 8.421], [4.306, 8.141, 6.256], [8.296, 1.01, 6.092], [7.649, 8.219, 11.824], [7.875, 9.785, 11.352], [8.242, 5.737, 7.416], [5.286, 4.387, 8.355], [10.026, 5.737, 13.022], [10.488, 8.053, 6.37], [6.395, 3.799, 7.345], [4.374, 0.664, 12.646], [2.153, 3.563, 5.636], [5.351, 3.903, 9.872], [1.191, 9.718, 9.48], [2.564, 3.824, 10.748], [8.825, 5.439, 5.93], [1.288, 8.131, 9.052], [3.838, 4.085, 7.693], [4.777, 1.215, 10.151], [5.824, 2.917, 12.074], [0.274, 1.742, 5.926], [9.236, 6.162, 11.678], [4.653, 8.684, 14.339], [6.728, 1.001, 6.423], [0.624, 3.317, 6.17], [3.383, 7.718, 14.088], [7.831, 6.941, 9.63], [9.361, 10.046, 10.576], [6.477, 1.127, 8.051], [5.712, 0.277, 9.214], [3.211, 2.788, 11.81], [6.787, 10.061, 10.179], [7.929, 0.269, 12.592], [6.797, 8.0, 7.44], [0.952, 3.088, 9.215], [1.538, 8.068, 5.852], [9.853, 0.628, 8.12], [2.889, 5.972, 6.181], [6.051, 10.086, 5.999], [2.166, 6.535, 11.623], [0.354, 1.717, 9.956], [4.785, 4.361, 5.276], [1.929, 8.312, 14.562], [2.568, 2.951, 9.354], [4.63, 1.89, 11.654], [10.393, 0.198, 9.541], [9.567, 6.902, 5.632], [0.88, 4.035, 10.582], [6.69, 10.639, 17.222], [7.794, 6.697, 11.219], [9.976, 4.324, 5.6], [4.895, 9.647, 8.32], [7.15, 6.618, 8.233], [6.222, 2.207, 5.439], [1.12, 5.92, 12.675], [1.367, 7.338, 10.452], [7.487, 4.775, 5.167], [0.604, 3.731, 7.724], [3.409, 4.463, 6.159], [5.507, 8.925, 7.002], [6.265, 3.812, 5.725], [6.549, 3.988, 11.032], [3.146, 7.552, 12.433], [0.049, 7.833, 8.022], [9.698, 4.262, 13.532], [2.859, 7.511, 6.62], [9.608, 6.808, 14.196], [9.984, 9.557, 6.021], [3.737, 6.362, 14.899], [9.77, 0.587, 6.513], [8.862, 3.945, 21.776], [1.869, 9.196, 21.782], [7.113, 10.61, 22.261], [3.613, 1.55, 23.79], [10.362, 5.17, 20.169], [1.841, 9.839, 16.471], [1.849, 4.105, 19.698], [5.364, 2.697, 23.364], [0.333, 2.697, 19.415], [6.564, 4.623, 15.867], [3.618, 9.241, 23.741], [8.828, 9.533, 19.534], [6.744, 10.622, 15.606], [1.866, 6.474, 21.973], [7.115, 6.801, 23.785], [1.923, 5.787, 18.56], [7.114, 5.36, 22.259], [1.865, 3.946, 21.778], [5.329, 3.834, 18.692], [5.367, 3.943, 21.777], [3.614, 10.609, 22.264], [7.543, 7.887, 19.236], [8.864, 9.194, 21.779], [5.305, 3.355, 16.598], [0.116, 6.8, 23.787], [5.363, 1.223, 21.975], [7.115, 1.551, 23.785], [1.311, 1.161, 17.098], [0.167, 7.289, 15.825], [4.76, 6.243, 17.562], [8.863, 2.698, 23.36], [3.616, 3.992, 23.735], [3.604, 5.093, 20.267], [1.867, 7.945, 23.365], [1.865, 1.224, 21.974], [0.114, 1.552, 23.788], [3.616, 6.799, 23.786], [5.711, 9.405, 17.661], [4.817, 2.201, 15.119], [2.193, 9.663, 18.539], [0.114, 10.611, 22.263], [3.615, 5.36, 22.259], [8.902, 6.376, 19.013], [8.212, 10.476, 17.798], [5.347, 2.115, 19.746], [2.847, 5.785, 16.665], [3.037, 2.516, 19.443], [7.205, 5.443, 20.112], [3.99, 7.679, 19.697], [5.365, 7.946, 23.361], [1.865, 2.697, 23.363], [0.114, 9.242, 23.738], [5.254, 5.709, 19.388], [-0.017, 9.289, 16.037], [7.023, 10.31, 20.194], [8.864, 1.221, 21.973], [1.914, 7.812, 19.182], [5.363, 9.194, 21.776], [5.356, 9.16, 19.634], [4.236, 10.745, 19.998], [5.365, 6.472, 21.97], [-0.049, 10.598, 20.105], [7.112, 9.243, 23.735], [1.032, 5.446, 15.842], [7.115, 3.994, 23.737], [9.132, 6.771, 17.011], [0.112, 3.993, 23.734], [0.114, 5.361, 22.26], [8.865, 7.946, 23.364], [8.865, 6.473, 21.973], [1.94, 7.735, 17.089], [8.97, 3.368, 19.804], [2.127, 2.501, 15.072], [9.059, 10.649, 14.761], [8.739, 4.435, 18.214], [10.319, 7.895, 19.358], [3.368, 3.906, 16.661], [7.952, 3.489, 10.563], [6.081, 7.119, 15.798], [2.026, 10.236, 12.804], [0.431, 1.199, 13.664], [1.567, 1.059, 19.086], [9.458, 2.41, 12.036], [5.921, 1.528, 17.754], [2.995, 10.714, 15.112], [4.931, 0.307, 14.551], [3.074, 5.338, 10.977], [8.943, 4.528, 15.847], [7.26, 2.416, 20.042]]}, "run_times": ["melt and quench of 2 cells with the learned potential PET-MAD, 64 runs (161 atoms): 1,983 to 5,101 s each on 4 vCPUs (AMD EPYC, Intel Xeon).", "r²SCAN relaxation, 127 runs (161 atoms): 94 to 748 s each on 16 vCPUs (AMD EPYC, Intel Xeon).", "HSE06 single point, 4 runs (161 atoms): 388 to 964 s each on 16 vCPUs (AMD EPYC, Intel Xeon)."]}